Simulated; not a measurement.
{"formula": "TiFeSi2", "space_group": "Pbam", "property": "plasma frequency and Fermi velocity", "method": {"name": "r²SCAN", "program": "The DFT code and BoltzTraP2 26.3.1", "known_error": "In our tests on 28 metals, its plasma frequencies missed the measured ones by 13% in the median and were mostly too high, most of all in the magnets Fe and FeSn, at 1.7 and 2.6 times the measured."}, "notes": ["BoltzTraP2 interpolated the bands from 432 irreducible k-points. The sums over the Fermi surface are at 300 K, without spin–orbit coupling. The plasma frequency is Drude's, unscreened. All electrons are taken to have one mean free path λ, which isn't calculated. Correlations that make electrons heavier are left out.", "These are the figures of the magnetic order that is given, and can change much with that order.", "The remaining notes are on the crystal's structure and ground state.", "r²SCAN can give a metal moments that are too large, or that the real one lacks, and can choose the wrong order."], "values": {"plasma_frequency_eV": 1.4, "rms_fermi_velocity_1e5_m_per_s": 1.42, "resistivity_times_mean_free_path_1e-16_ohm_m2": 38.2, "lowest_plasma_frequency_eV": 1.05, "highest_plasma_frequency_eV": 1.83, "resistivity_times_mean_free_path_along_best_axis_1e-16_ohm_m2": 24.6, "resistivity_times_mean_free_path_along_worst_axis_1e-16_ohm_m2": 64.1}, "structure": {"cell": {"a": 8.588, "b": 9.379, "c": 7.628}, "sites": [["Ti", "4g", 0.1704, 0.1796, 0], ["Ti", "8i", 0.1709, 0.4554, 0.2378], ["Fe", "4e", 0, 0, 0.2451], ["Fe", "8i", 0.0859, 0.7496, 0.2492], ["Si", "4g", 0.0372, 0.6211, 0], ["Si", "4g", 0.1276, 0.8969, 0], ["Si", "4h", 0.0369, 0.6241, 0.5], ["Si", "4h", 0.1254, 0.9049, 0.5], ["Si", "8i", 0.1671, 0.1835, 0.3465]], "relaxed_in": "r²SCAN", "starting_structure": "a measured one from the Crystallography Open Database"}, "ground_state": {"method": "r²SCAN", "program": "dft", "energy_above_hull_meV_per_atom": 0, "magnetic_order": "antiferromagnetic"}, "notes_on_the_results": {"notes": ["The plasma frequency is 1.83 eV along c, 1.21 along a and 1.05 along b, with a root mean square of 1.40. On their own k-mesh, these sums have 0.48 states per eV and atom at the Fermi level.", "The resistivity times λ is 24.6 × 10⁻¹⁶ Ω m² along c, 44.7 along a and 64.1 along b, with a harmonic mean of 38.2."]}, "run_times": {"this_property": ["r²SCAN single point with band energies, 11 runs (48 atoms, 160 k-points, spin-polarised): from 5.3 min (bands at 30 k-points) to 13 min (bands at 160 k-points) on 16 vCPUs (AMD EPYC), summing to 98 min.", "BoltzTraP2, band interpolation and Boltzmann transport, 4 runs (48 atoms): from 3 s (40 bands, 180 irreducible k-points) to 5 s (38 bands, 432 irreducible k-points) on 4 vCPUs, summing to 17 s.", "Together these used 26 vCPU-hours."]}}